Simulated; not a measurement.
{"formula": "MnFePt6", "space_group": "P4/mmm", "property": "magnetic moments under pressure", "method": {"name": "r²SCAN, from cells of slightly less and more volume with the shape and atoms relaxed, at 0 K", "program": "dft", "known_error": "In our tests of r²SCAN on three strongly magnetic metals, the net moment's fall with pressure was within 12% of the measured one in two of them, but three times too small in YFe₂, and in 29 crystals whose d ln m/d ln V was 1 or more, another meta-GGA found no magnetic order in half, and typically differed by a factor of two in the rest."}, "notes": ["The values leave out spin–orbit coupling.", "The remaining notes are on the crystal's structure and ground state.", "r²SCAN can give a metal moments that are too large, or that the real one lacks, and can choose the wrong order."], "structure": {"cell": {"a": 3.896, "c": 7.818}, "sites": [["Mn", "1a", 0, 0, 0], ["Fe", "1b", 0, 0, 0.5], ["Pt", "1c", 0.5, 0.5, 0], ["Pt", "1d", 0.5, 0.5, 0.5], ["Pt", "4i", 0, 0.5, 0.2539]], "relaxed_in": "r²SCAN", "starting_structure": "a calculated one from the Alexandria database"}, "values": {"log_moment_slope_with_log_volume": 0.43, "hydrostatic_bulk_modulus_GPa": 238}, "ground_state": {"method": "r²SCAN", "program": "dft", "energy_above_hull_meV_per_atom": 0, "magnetic_order": "ferromagnetic"}, "notes_on_the_results": {"notes": ["With 2% less and more volume (steps of 0.02 in ln V), and the shape and atoms relaxed, in the same magnetic order, the pressure changes by +5.00 and −4.50 GPa, which is a bulk modulus of 238 GPa. Each 1% of volume changes a by 0.33% and c by 0.33%.", "The integral of the spin density's size, which is 1.28 μB per atom, changes by −0.87% when squeezed and by +0.85% when stretched, so d ln m/d ln V is 0.43. The net moment changes by −0.071 and +0.070 μB per formula unit."]}, "run_times": {"this_property": ["r²SCAN relaxation in a fixed cell, 7 runs (8 atoms, 810 k-points, spin-polarised): from 16 s (1 step) to 35 s (3 steps) on 16 vCPUs (Intel Xeon), summing to 3.1 min."]}}